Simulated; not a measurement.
{"material": "amorphous SiO₂/largely crystalline HfO₂ with an oxide layer of 75% Sr and 25% Nd", "family": "dipole layers between amorphous silica and largely crystalline hafnia", "design": {"dopant": "Nd", "codopant": "Sr", "share": 75}, "added_cations_1e14_per_cm2": {"Nd": 1.81, "Sr": 5.44}, "method": "Learned potentials made this structure. NEP89 quenched the two films, and PET-MAD relaxed them, and then, with every mass set to 25 u, melted the middle of the stack at 5000 K, held it at 3200 K for 4.5 ps, cooled it to 1400 K in 9 ps and then to 100 K, and relaxed it. r²SCAN in our DFT code at 500 eV (PAW, Γ point, dipole correction) then relaxed it for up to 12 steps, towards 0.12 eV/Å. Atoms tagged 0 stayed where the potentials put them, and those tagged 2 moved as one body. The undoped stacks' and crystalline oxides' values were calculated beforehand in our DFT code, with the same PAW files. A threshold shift is the vacuum step of a blank, which is the same stack with a layer of HfO₂, less this stack's. The learned potential is poor for open 4f shells, so it melted La in place of Nd, and only the DFT relaxation tells the two apart. There Nd is trivalent, with its 4f electrons held in the core, so their levels are left out of the gap.", "check_against_measurements": "This method missed its check: for six elements, differences between mean shifts were 0.32 V off, where 0.25 was allowed and predicting no change gives 0.44. That supports a large change's direction, and not its size. The other quantities are unchecked. No measured shift was compared for Nd. Measured with Sr alone, in other stacks: the most negative of five caps of unknown dose (Kirsch et al., Applied Physics Letters, 2008), whose shifts were 0.25 to 0.6 V in size (Sivasubramani et al., VLSI Symposium 2007).", "limits": "There is no silicon channel, gate metal or fixed charge, and the layer was put at the interface by hand. The potentials have no explicit long-range electrostatics. PET-MAD's energies favour large dipoles more than r²SCAN's do, so it probably exaggerates differences between layers. The slab's free faces can set its gap. The melt's height is fixed by an assumed volume for each oxide, which the added thickness mostly repeats.", "note": "This is one small glass. Its step scatters from glass to glass by 0.6 to 1.2 V, depending on the layer, so only the mean of many is a prediction. A state's shares are as our DFT code divides it among the atoms, and another division would give other shares.", "caution": "Some of these results are doubtful; see the notes after them.", "zero_of_the_shifts": "The blank only adds HfO₂ to HfO₂, which should shift nothing, yet its vacuum step lies 0.26 ± 0.05 V from that of the stack with no layer, for an unknown cause. So the zero of these shifts is unsure by about that much, and those from the blank were mostly more negative than the measured ones.", "threshold_shift_of_all_cells_V": {"mean": -0.955, "standard_error": 0.083, "cells": 128, "mean_from_the_stack_with_no_layer": -0.69}, "r2SCAN": {"vacuum_step_hafnia_less_silica_eV": -1.451, "slab_gap_eV": 3.733, "highest_filled_state_shares": {"O": 0.93, "Si": 0.04, "Hf": 0.0, "Nd": 0.0, "Sr": 0.03}, "lowest_empty_state_shares": {"O": 0.45, "Si": 0.01, "Hf": 0.46, "Nd": 0.01, "Sr": 0.08}, "threshold_shift_V": 0.029, "largest_force_left_eV_per_angstrom": 0.25, "dopants": {"Nd": {"effective_coordination_number": 5.03, "oxygen_bond_angstrom": 2.37, "share_of_its_oxygens_on_Si": 0.91, "share_of_its_oxygens_on_Hf": 0.18}, "Sr": {"effective_coordination_number": 5.53, "oxygen_bond_angstrom": 2.565, "share_of_its_oxygens_on_Si": 0.71, "share_of_its_oxygens_on_Hf": 0.36}}, "Si_O_Si_bridges": 40, "oxygens_on_one_Si": 16, "O_O_bonds": 0}, "structure_from_the_learned_potentials": {"cell_angstrom": [10.5, 10.5, 29.0], "elements": "O O Si O O O O O O Si Si O Si Si Si O O O Si O O O Si O O O Si Si O O Si O O O Si O Si O O Si O O O O O Si O Si O Si Si O O Si Si Si O O O O O Si O O O O Si Si O O O O Hf Hf O Hf O O Hf O Hf O O Hf Hf O Hf O Hf O O O O O O Hf O O O O O Hf O Hf O O Hf Hf O O Hf O O O O O O O O O Hf O O O O Hf O O Hf Hf Hf O O Hf O Hf Hf O O O O O Hf O Nd O O O Sr O O O Sr Sr Sr Sr O Nd Sr O O", "tags": "10000100011111010100010000011110100100011101110110011100100100010010101011121212111122212122221111112211112121212221212212112212111122222222112211111111111111111", "positions_angstrom": [[5.303, 4.411, 10.058], [2.27, 1.735, 8.299], [4.449, 5.534, 6.102], [8.019, 7.15, 5.109], [8.524, 3.012, 6.333], [1.195, 4.2, 10.076], [5.318, 6.712, 5.361], [0.569, 9.319, 8.549], [6.514, 10.289, 7.599], [2.791, 0.744, 9.508], [2.425, 7.448, 11.844], [5.879, 8.582, 9.698], [9.458, 3.596, 12.719], [1.023, 10.303, 12.1], [6.81, 8.898, 8.417], [8.38, 4.759, 12.768], [5.598, 1.404, 5.736], [8.333, 9.048, 9.057], [6.651, 0.181, 6.001], [6.735, 7.722, 7.307], [9.37, 0.597, 7.753], [5.068, 9.955, 11.83], [8.494, 4.187, 7.446], [1.124, 5.967, 8.224], [9.398, 8.479, 6.8], [2.342, 7.92, 7.078], [1.857, 1.486, 6.711], [10.064, 3.918, 9.971], [4.204, 1.242, 10.081], [0.49, 4.084, 13.201], [6.299, 7.722, 13.932], [7.057, 4.287, 8.146], [4.099, 1.807, 12.676], [2.818, 5.676, 6.008], [5.484, 4.293, 8.491], [2.396, 6.229, 12.923], [4.62, 2.615, 6.234], [8.17, 0.663, 5.564], [8.886, 5.684, 7.03], [5.284, 8.466, 11.186], [1.366, 0.684, 13.423], [5.896, 0.718, 14.485], [1.88, 10.378, 6.479], [3.901, 7.637, 11.234], [8.998, 2.368, 13.673], [0.892, 5.79, 9.777], [4.791, 5.529, 7.697], [1.228, 5.478, 13.888], [6.296, 7.679, 12.207], [1.972, 9.331, 7.713], [1.638, 6.504, 6.758], [9.778, 5.581, 10.184], [2.121, 4.763, 15.034], [5.361, 1.992, 15.388], [9.27, 1.555, 6.429], [6.573, 7.714, 5.687], [1.925, 8.882, 12.417], [0.367, 1.914, 6.152], [4.869, 4.063, 5.502], [6.504, 1.621, 11.532], [4.868, 2.918, 7.836], [9.285, 6.987, 6.148], [3.149, 9.836, 8.705], [5.595, 3.485, 14.795], [9.59, 3.572, 8.474], [6.321, 9.27, 5.214], [4.95, 1.145, 11.518], [9.541, 9.507, 8.056], [1.719, 0.446, 10.726], [3.066, 2.214, 5.914], [1.426, 7.017, 10.644], [0.346, 6.641, 5.756], [4.899, 4.372, 19.744], [8.444, 4.365, 19.734], [10.163, 0.509, 20.132], [3.162, 0.789, 22.354], [10.152, 2.19, 16.308], [8.412, 9.881, 21.875], [4.932, 9.644, 19.76], [6.661, 7.476, 23.888], [10.202, 1.835, 18.262], [6.569, 1.855, 16.526], [1.415, 8.231, 18.194], [6.665, 1.849, 18.58], [10.162, 6.037, 22.365], [3.158, 4.663, 23.839], [8.415, 3.372, 23.461], [6.638, 5.795, 20.205], [4.913, 8.624, 23.459], [6.674, 0.518, 20.217], [1.413, 7.153, 22.073], [4.911, 1.908, 22.068], [4.912, 7.155, 22.07], [3.16, 9.913, 23.822], [3.173, 3.232, 20.003], [8.433, 9.687, 19.732], [3.788, 1.718, 15.92], [1.446, 0.529, 18.172], [8.356, 0.479, 18.188], [4.967, 8.208, 18.135], [10.16, 7.475, 23.888], [3.162, 6.036, 22.365], [3.172, 8.521, 20.019], [1.455, 4.331, 19.691], [3.179, 0.538, 20.147], [1.597, 3.01, 18.053], [6.661, 6.039, 22.362], [3.231, 1.789, 18.466], [10.166, 2.222, 23.882], [8.349, 3.038, 18.173], [8.412, 8.627, 23.46], [10.136, 8.489, 19.968], [8.417, 4.631, 21.882], [1.416, 1.907, 22.063], [1.408, 9.878, 21.875], [8.401, 5.749, 18.208], [6.664, 9.919, 23.831], [1.429, 5.797, 18.281], [4.917, 9.88, 21.876], [10.167, 4.665, 23.839], [1.385, 9.711, 19.7], [3.162, 2.219, 23.888], [4.877, 5.743, 18.135], [10.14, 5.791, 20.193], [4.908, 4.629, 21.882], [4.911, 3.372, 23.463], [6.678, 8.5, 20.022], [6.662, 4.666, 23.833], [3.131, 7.087, 18.66], [6.674, 7.037, 18.656], [10.173, 7.045, 18.605], [3.2, 5.789, 20.204], [8.411, 7.156, 22.071], [10.164, 0.788, 22.355], [6.662, 2.225, 23.884], [1.412, 8.622, 23.46], [6.662, 0.79, 22.356], [3.164, 7.473, 23.891], [10.161, 9.917, 23.83], [8.413, 1.907, 22.068], [0.065, 6.503, 14.165], [6.668, 3.307, 20.045], [1.415, 3.371, 23.461], [1.412, 4.627, 21.88], [7.932, 0.429, 12.876], [4.991, 0.43, 18.232], [6.545, 6.21, 14.413], [4.954, 8.266, 14.64], [3.672, 10.246, 13.977], [9.548, 2.989, 11.17], [7.561, 8.767, 14.138], [10.216, 3.264, 19.805], [4.459, 5.501, 15.482], [9.033, 7.137, 12.511], [8.121, 3.687, 15.721], [6.681, 9.772, 16.345], [9.958, 9.913, 12.012], [1.462, 2.427, 15.018], [5.984, 4.079, 12.23], [8.338, 8.229, 18.101], [4.909, 2.995, 18.245]]}, "structure_after_r2SCAN": {"cell_angstrom": [10.5, 10.5, 29.0], "elements": "O O Si O O O O O O Si Si O Si Si Si O O O Si O O O Si O O O Si Si O O Si O O O Si O Si O O Si O O O O O Si O Si O Si Si O O Si Si Si O O O O O Si O O O O Si Si O O O O Hf Hf O Hf O O Hf O Hf O O Hf Hf O Hf O Hf O O O O O O Hf O O O O O Hf O Hf O O Hf Hf O O Hf O O O O O O O O O Hf O O O O Hf O O Hf Hf Hf O O Hf O Hf Hf O O O O O Hf O Nd O O O Sr O O O Sr Sr Sr Sr O Nd Sr O O", "tags": "10000100011111010100010000011110100100011101110110011100100100010010101011121212111122212122221111112211112121212221212212112212111122222222112211111111111111111", "positions_angstrom": [[5.267, 4.442, 10.04], [2.27, 1.735, 8.299], [4.449, 5.534, 6.102], [8.019, 7.15, 5.109], [8.524, 3.012, 6.333], [1.417, 4.16, 9.952], [5.318, 6.712, 5.361], [0.569, 9.319, 8.549], [6.514, 10.289, 7.599], [2.818, 0.751, 9.508], [2.652, 7.455, 11.736], [5.896, 8.566, 9.694], [9.839, 3.428, 12.642], [1.233, 10.275, 12.122], [6.81, 8.898, 8.417], [8.882, 4.702, 12.749], [5.598, 1.404, 5.736], [8.333, 9.061, 9.06], [6.651, 0.181, 6.001], [6.735, 7.722, 7.307], [9.37, 0.597, 7.753], [5.289, 9.944, 11.861], [8.494, 4.187, 7.446], [1.124, 5.967, 8.224], [9.398, 8.479, 6.8], [2.342, 7.92, 7.078], [1.857, 1.486, 6.711], [10.277, 3.916, 9.893], [4.224, 1.215, 10.127], [0.874, 3.916, 13.126], [6.777, 7.838, 13.892], [7.057, 4.287, 8.146], [4.14, 1.641, 12.774], [2.818, 5.676, 6.008], [5.484, 4.293, 8.491], [2.226, 6.288, 12.746], [4.62, 2.615, 6.234], [8.17, 0.663, 5.564], [8.886, 5.684, 7.03], [5.532, 8.44, 11.255], [1.656, 0.551, 13.469], [6.388, 0.898, 14.316], [1.88, 10.378, 6.479], [4.236, 7.503, 11.462], [9.243, 2.175, 13.454], [1.134, 5.776, 9.774], [4.791, 5.529, 7.697], [1.514, 5.335, 13.875], [6.716, 7.744, 12.158], [1.972, 9.331, 7.713], [1.638, 6.504, 6.758], [10.05, 5.567, 10.275], [2.747, 4.754, 14.715], [6.034, 2.333, 15.032], [9.27, 1.555, 6.429], [6.573, 7.714, 5.687], [2.184, 8.89, 12.278], [0.367, 1.914, 6.152], [4.869, 4.063, 5.502], [6.523, 1.694, 11.417], [4.868, 2.918, 7.836], [9.285, 6.987, 6.148], [3.149, 9.836, 8.705], [6.016, 3.709, 14.194], [9.59, 3.572, 8.474], [6.321, 9.27, 5.214], [5.009, 1.134, 11.542], [9.541, 9.507, 8.056], [1.748, 0.509, 10.724], [3.066, 2.214, 5.914], [1.858, 7.05, 10.389], [0.346, 6.641, 5.756], [5.808, 5.115, 19.248], [9.352, 5.11, 19.236], [11.115, 1.242, 19.627], [4.101, 1.541, 21.843], [11.008, 2.774, 15.868], [9.351, 10.633, 21.364], [5.877, 10.366, 19.274], [7.6, 8.228, 23.378], [11.111, 2.579, 17.795], [7.373, 2.484, 16.017], [2.377, 8.962, 17.63], [7.556, 2.585, 18.094], [11.101, 6.788, 21.854], [4.097, 5.414, 23.328], [9.354, 4.124, 22.951], [7.575, 6.547, 19.697], [5.852, 9.376, 22.948], [7.624, 1.261, 19.732], [2.352, 7.905, 21.562], [5.85, 2.659, 21.557], [5.852, 7.907, 21.56], [4.099, 10.665, 23.311], [4.112, 3.983, 19.506], [9.385, 10.409, 19.248], [4.516, 2.182, 15.764], [2.372, 1.218, 17.61], [9.271, 1.213, 17.73], [5.906, 8.964, 17.653], [11.1, 8.227, 23.377], [4.101, 6.788, 21.854], [4.098, 9.258, 19.511], [2.378, 5.069, 19.196], [4.078, 1.265, 19.642], [2.473, 3.709, 17.64], [7.6, 6.791, 21.851], [4.129, 2.502, 17.96], [11.105, 2.974, 23.371], [9.243, 3.758, 17.704], [9.351, 9.378, 22.949], [11.098, 9.22, 19.417], [9.356, 5.383, 21.371], [2.355, 2.658, 21.552], [2.347, 10.63, 21.364], [9.319, 6.478, 17.703], [7.603, 10.67, 23.32], [2.397, 6.512, 17.747], [5.856, 10.631, 21.365], [11.106, 5.417, 23.328], [2.33, 10.44, 19.17], [4.101, 2.971, 23.378], [5.799, 6.488, 17.67], [11.083, 6.551, 19.668], [5.847, 5.381, 21.372], [5.85, 4.124, 22.952], [7.637, 9.231, 19.5], [7.602, 5.417, 23.322], [4.089, 7.833, 18.15], [7.602, 7.761, 18.131], [11.119, 7.764, 18.06], [4.125, 6.545, 19.702], [9.35, 7.907, 21.56], [11.103, 1.539, 21.844], [7.601, 2.977, 23.374], [2.351, 9.374, 22.949], [7.601, 1.542, 21.846], [4.104, 8.225, 23.38], [11.1, 10.668, 23.319], [9.352, 2.658, 21.558], [0.279, 6.115, 14.512], [7.557, 4.045, 19.544], [2.354, 4.123, 22.95], [2.351, 5.379, 21.369], [8.112, 0.452, 12.531], [5.939, 1.183, 17.813], [7.404, 6.472, 14.446], [5.302, 8.057, 14.472], [4.115, 10.12, 14.156], [9.824, 2.914, 11.06], [7.901, 9.032, 13.999], [11.112, 4.036, 19.339], [5.036, 5.524, 15.388], [9.47, 7.144, 12.706], [8.929, 4.523, 15.351], [7.986, 10.532, 15.987], [10.18, 9.825, 12.049], [2.332, 2.46, 14.607], [6.561, 4.146, 11.899], [9.291, 8.968, 17.579], [5.804, 3.787, 17.676]]}, "notes_on_the_results": {"known_limit": "Where our DFT code holds a lanthanide's 4f shell in the core, it uses pslibrary's PAW files with an added f projector. That projector was set by agreement with VASP, so a repeat in VASP isn't wholly independent. "}, "run_times": ["melt and quench of 2 cells with the learned potential PET-MAD, 64 runs (161 atoms): 1,930 to 5,712 s each on 4 vCPUs (AMD EPYC, Intel Xeon).", "r²SCAN relaxation in our DFT code, 128 runs (161 atoms): 146 to 1,354 s each on 16 vCPUs (AMD EPYC, Intel Xeon).", "HSE06 single point in our DFT code, 4 runs (161 atoms): 535 to 1,103 s each on 16 vCPUs (AMD EPYC, Intel Xeon)."]}